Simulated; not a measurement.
{"material": "amorphous SiO₂/largely crystalline HfO₂ with an oxide layer of 50% Mo and 50% Y", "family": "dipole layers between amorphous silica and largely crystalline hafnia", "design": {"dopant": "Y", "codopant": "Mo", "share": 50}, "added_cations_1e14_per_cm2": {"Mo": 3.63, "Y": 3.63}, "method": "Learned potentials made this structure. NEP89 quenched the two films, and PET-MAD relaxed them, and then, with every mass set to 25 u, melted the middle of the stack at 5000 K, held it at 3200 K for 4.5 ps, cooled it to 1400 K in 9 ps and then to 100 K, and relaxed it. r²SCAN at 500 eV (PAW, Γ point, dipole correction) then relaxed it for up to 12 steps, towards 0.12 eV/Å. Atoms tagged 0 stayed where the potentials put them, and those tagged 2 moved as one body. The undoped stacks' and crystalline oxides' values were calculated beforehand in the DFT code, with the same PAW files. A threshold shift is the vacuum step of a blank, which is the same stack with a layer of HfO₂, less this stack's.", "check_against_measurements": "This method missed its check: for six elements, differences between mean shifts were 0.32 V off, where 0.25 was allowed and predicting no change gives 0.44. That supports a large change's direction, and not its size. The other quantities are unchecked. No measured shift was compared for Mo. Measured with Y alone, in other stacks: −0.14 V for 0.1 nm of its oxide, and −0.22 V for 0.7 nm (Zheng et al., IEEE Transactions on Electron Devices, 2022).", "limits": "There is no silicon channel, gate metal or fixed charge, and the layer was put at the interface by hand. The potentials have no explicit long-range electrostatics. PET-MAD's energies favour large dipoles more than r²SCAN's do, so it probably exaggerates differences between layers. The slab's free faces can set its gap. The melt's height is fixed by an assumed volume for each oxide, which the added thickness mostly repeats.", "note": "This is one small glass. Its step scatters from glass to glass by 0.6 to 1.2 V, depending on the layer, so only the mean of many is a prediction. A state's shares are as the DFT code divides it among the atoms, and another division would give other shares.", "zero_of_the_shifts": "The blank only adds HfO₂ to HfO₂, which should shift nothing, yet its vacuum step lies 0.26 ± 0.05 V from that of the stack with no layer, for an unknown cause. So the zero of these shifts is unsure by about that much, and those from the blank were mostly more negative than the measured ones. This layer's mean shift is negative from the blank and positive from the stack with no layer, so the calculation doesn't show which way it moves a threshold.", "threshold_shift_of_all_cells_V": {"mean": -0.226, "standard_error": 0.074, "cells": 128, "mean_from_the_stack_with_no_layer": 0.039}, "r2SCAN": {"vacuum_step_hafnia_less_silica_eV": -1.533, "slab_gap_eV": 3.251, "highest_filled_state_shares": {"O": 0.95, "Si": 0.0, "Hf": 0.03, "Y": 0.01, "Mo": 0.01}, "lowest_empty_state_shares": {"O": 0.39, "Si": 0.0, "Hf": 0.05, "Y": 0.0, "Mo": 0.56}, "threshold_shift_V": -0.075, "largest_force_left_eV_per_angstrom": 1.272, "dopants": {"Mo": {"effective_coordination_number": 4.04, "oxygen_bond_angstrom": 1.786, "share_of_its_oxygens_on_Si": 0.06, "share_of_its_oxygens_on_Hf": 0.65}, "Y": {"effective_coordination_number": 5.25, "oxygen_bond_angstrom": 2.275, "share_of_its_oxygens_on_Si": 0.31, "share_of_its_oxygens_on_Hf": 0.44}}, "Si_O_Si_bridges": 45, "oxygens_on_one_Si": 6, "O_O_bonds": 0}, "structure_from_the_learned_potentials": {"cell_angstrom": [10.5, 10.5, 30.0], "elements": "O O O Si O Si O Si O O O Si Si O Si O Si O O Si O O O Si Si O O O Si Si O Si O Si O Si O Si O Si O O Si O Si O O O O Si O O O O O O O O O O Si O Si O Si O O O O O Si O Hf Hf O Hf O O O O O O Hf O Hf Hf O Hf O Hf O O O O O Hf Hf Hf O O Hf O Hf O O O O Hf Hf O O O Hf O O O Hf O O Hf O O O Hf O O O O O O Hf O Hf O O O Hf O O Hf O O Hf O O O O O O O O O Y Y O Y O O O O Y Mo Mo O O Mo O O Mo O", "tags": "11101001101000111110100100000011100101010110010010110101001111001000111022211212212212111122111211121212112121212212112221222121211121221212122111111111111111111111111111", "positions_angstrom": [[2.317, 5.51, 9.78], [3.186, 2.179, 11.095], [4.376, 0.242, 9.807], [3.048, 6.274, 8.523], [5.669, 5.846, 9.883], [3.704, 4.766, 6.058], [3.866, 1.414, 7.568], [3.021, 0.617, 10.692], [8.625, 7.757, 11.631], [5.513, 8.206, 5.443], [6.486, 9.482, 12.469], [8.765, 9.824, 6.376], [5.03, 0.634, 8.385], [2.208, 0.648, 5.619], [2.421, 8.432, 11.582], [6.531, 8.345, 10.027], [5.682, 7.254, 9.095], [10.348, 6.265, 10.335], [8.503, 1.833, 9.88], [8.962, 6.721, 6.567], [3.981, 3.929, 13.004], [8.94, 5.704, 7.847], [10.147, 10.12, 5.531], [0.814, 4.958, 10.077], [7.987, 1.631, 8.362], [7.657, 6.452, 5.596], [0.04, 3.918, 9.004], [5.44, 9.821, 7.494], [5.764, 9.775, 5.887], [8.961, 4.293, 8.643], [2.884, 9.994, 11.889], [6.264, 0.567, 13.065], [1.626, 0.472, 9.843], [3.611, 1.467, 5.968], [2.461, 5.691, 5.455], [7.462, 8.932, 11.253], [8.666, 0.412, 7.566], [8.628, 1.256, 11.372], [1.766, 6.825, 7.702], [1.159, 9.533, 9.225], [6.324, 6.992, 7.641], [7.948, 4.507, 9.962], [4.448, 2.813, 11.934], [6.371, 1.542, 8.435], [6.106, 6.777, 6.035], [1.116, 3.939, 15.994], [8.414, 3.063, 7.713], [5.112, 5.533, 5.632], [2.211, 8.491, 9.931], [1.471, 6.856, 6.093], [8.471, 10.168, 11.02], [10.244, 8.862, 9.709], [4.819, 0.511, 5.291], [3.052, 5.394, 14.871], [8.879, 8.308, 6.972], [5.623, 3.461, 10.978], [3.632, 4.993, 7.678], [3.628, 3.132, 5.645], [3.449, 7.376, 12.175], [9.92, 1.97, 12.025], [10.176, 7.762, 10.916], [6.181, 0.412, 14.656], [1.202, 9.896, 6.038], [1.726, 8.403, 5.558], [6.545, 4.801, 10.772], [1.096, 9.805, 7.642], [4.09, 7.516, 8.722], [7.354, 10.024, 5.559], [6.659, 5.545, 12.233], [0.868, 4.139, 11.438], [0.008, 3.398, 12.584], [10.402, 6.494, 5.825], [4.057, 9.237, 24.275], [9.314, 9.232, 24.287], [5.204, 0.484, 24.709], [1.713, 7.41, 19.24], [7.547, 7.604, 17.331], [0.278, 2.232, 22.89], [10.442, 8.501, 18.552], [5.53, 5.736, 22.89], [5.2, 3.987, 24.704], [3.395, 6.898, 20.255], [4.053, 5.734, 24.274], [8.06, 2.233, 22.704], [6.316, 0.223, 19.209], [1.395, 0.484, 23.172], [6.047, 3.916, 21.124], [6.992, 7.637, 19.276], [2.345, 9.194, 19.85], [9.848, 5.591, 20.871], [0.281, 9.234, 22.892], [8.055, 5.736, 22.703], [10.088, 0.426, 20.892], [6.313, 0.001, 17.224], [2.41, 4.302, 18.192], [1.39, 7.483, 23.168], [9.747, 9.009, 20.394], [4.05, 8.917, 20.739], [0.636, 7.467, 21.066], [2.764, 0.489, 24.647], [8.797, 1.943, 20.695], [10.457, 7.479, 24.702], [4.935, 5.583, 20.645], [5.2, 7.485, 24.705], [1.258, 2.957, 13.56], [8.623, 7.127, 20.387], [8.018, 0.485, 24.665], [9.832, 8.154, 16.424], [4.054, 2.234, 24.277], [7.938, 9.43, 19.593], [2.803, 5.731, 22.685], [6.458, 6.256, 15.0], [1.391, 3.982, 23.169], [2.809, 9.245, 22.687], [0.534, 0.69, 17.669], [5.535, 9.237, 22.895], [4.67, 2.358, 20.682], [5.348, 8.912, 19.142], [2.76, 3.986, 24.643], [9.312, 2.23, 24.286], [0.275, 5.731, 22.886], [2.799, 7.603, 17.48], [8.015, 7.485, 24.66], [6.645, 3.985, 23.186], [10.457, 3.981, 24.704], [5.32, 1.99, 18.835], [2.807, 2.232, 22.686], [3.612, 4.083, 20.458], [2.761, 7.486, 24.637], [8.902, 3.922, 20.698], [6.556, 5.377, 16.893], [5.901, 7.412, 21.125], [9.309, 5.73, 24.286], [8.868, 10.155, 16.389], [8.014, 3.984, 24.66], [8.064, 9.242, 22.704], [10.196, 4.576, 17.393], [10.461, 0.482, 24.707], [1.092, 4.204, 21.092], [6.649, 0.486, 23.189], [10.278, 6.282, 16.352], [5.534, 2.235, 22.896], [6.644, 7.486, 23.187], [2.656, 1.888, 19.805], [0.142, 2.984, 18.875], [8.292, 1.425, 18.75], [0.273, 5.73, 19.054], [3.355, 2.472, 15.451], [1.167, 8.769, 15.584], [7.484, 1.476, 12.494], [4.649, 0.307, 20.808], [5.823, 3.712, 16.381], [4.622, 6.074, 13.461], [6.764, 8.989, 15.687], [7.0, 1.046, 21.0], [5.17, 1.706, 16.491], [3.405, 10.31, 16.638], [4.974, 1.41, 12.603], [8.276, 4.776, 17.493], [0.829, 8.101, 12.028], [8.286, 6.171, 13.623], [9.448, 1.121, 17.297], [2.908, 8.746, 16.117], [5.84, 5.899, 18.827], [9.477, 4.417, 13.274], [2.37, 3.744, 14.799], [4.253, 8.183, 15.078], [9.444, 2.616, 16.388], [1.814, 3.405, 19.533], [8.648, 8.042, 14.811]]}, "structure_after_r2SCAN": {"cell_angstrom": [10.5, 10.5, 30.0], "elements": "O O O Si O Si O Si O O O Si Si O Si O Si O O Si O O O Si Si O O O Si Si O Si O Si O Si O Si O Si O O Si O Si O O O O Si O O O O O O O O O O Si O Si O Si O O O O O Si O Hf Hf O Hf O O O O O O Hf O Hf Hf O Hf O Hf O O O O O Hf Hf Hf O O Hf O Hf O O O O Hf Hf O O O Hf O O O Hf O O Hf O O O Hf O O O O O O Hf O Hf O O O Hf O O Hf O O Hf O O O O O O O O O Y Y O Y O O O O Y Mo Mo O O Mo O O Mo O", "tags": "11101001101000111110100100000011100101010110010010110101001111001000111022211212212212111122111211121212112121212212112221222121211121221212122111111111111111111111111111", "positions_angstrom": [[2.337, 5.484, 9.77], [3.255, 2.034, 11.114], [4.394, 0.157, 9.783], [3.048, 6.274, 8.523], [5.625, 5.756, 9.821], [3.704, 4.766, 6.058], [3.866, 1.414, 7.568], [3.052, 0.488, 10.693], [8.672, 7.655, 11.558], [5.513, 8.206, 5.443], [6.606, 9.327, 12.406], [8.765, 9.824, 6.376], [5.03, 0.634, 8.385], [2.208, 0.648, 5.619], [2.453, 8.33, 11.576], [6.555, 8.244, 9.988], [5.666, 7.195, 9.082], [10.388, 6.13, 10.448], [8.509, 1.812, 9.886], [8.962, 6.721, 6.567], [4.102, 3.729, 12.954], [8.94, 5.704, 7.847], [10.147, 10.12, 5.531], [0.87, 4.867, 10.091], [7.987, 1.631, 8.362], [7.657, 6.452, 5.596], [0.04, 3.918, 9.004], [5.44, 9.821, 7.494], [5.764, 9.775, 5.887], [8.961, 4.293, 8.643], [2.947, 9.876, 11.892], [6.432, 0.388, 13.03], [1.644, 0.373, 9.867], [3.611, 1.467, 5.968], [2.461, 5.691, 5.455], [7.537, 8.815, 11.16], [8.666, 0.412, 7.566], [8.746, 1.114, 11.31], [1.766, 6.825, 7.702], [1.185, 9.449, 9.21], [6.324, 6.992, 7.641], [7.95, 4.487, 9.94], [4.57, 2.63, 11.872], [6.371, 1.542, 8.435], [6.106, 6.777, 6.035], [1.571, 3.417, 15.982], [8.414, 3.063, 7.713], [5.112, 5.533, 5.632], [2.239, 8.412, 9.925], [1.471, 6.856, 6.093], [8.51, 10.062, 10.858], [10.293, 8.713, 9.66], [4.819, 0.511, 5.291], [3.332, 5.04, 14.91], [8.879, 8.308, 6.972], [5.665, 3.32, 10.864], [3.632, 4.993, 7.678], [3.628, 3.132, 5.645], [3.452, 7.237, 12.148], [10.131, 1.704, 11.896], [10.228, 7.665, 10.91], [6.355, 0.102, 14.595], [1.202, 9.896, 6.038], [1.726, 8.403, 5.558], [6.513, 4.704, 10.683], [1.096, 9.805, 7.642], [4.09, 7.516, 8.722], [7.354, 10.024, 5.559], [6.643, 5.406, 12.149], [1.019, 3.954, 11.382], [0.213, 3.118, 12.504], [10.402, 6.494, 5.825], [4.263, 8.516, 24.056], [9.52, 8.511, 24.068], [5.41, -0.237, 24.49], [2.022, 6.583, 18.975], [7.975, 7.11, 17.13], [0.484, 1.511, 22.672], [10.761, 7.804, 18.337], [5.735, 5.015, 22.671], [5.406, 3.265, 24.486], [3.732, 6.226, 20.045], [4.259, 5.012, 24.056], [8.266, 1.511, 22.486], [6.59, -0.464, 19.012], [1.601, -0.237, 22.954], [6.401, 3.226, 20.897], [7.341, 7.012, 19.071], [2.541, 8.447, 19.649], [10.096, 4.888, 20.649], [0.486, 8.512, 22.673], [8.261, 5.014, 22.485], [10.392, -0.261, 20.719], [6.542, -0.612, 17.043], [2.828, 4.351, 18.299], [1.596, 6.761, 22.95], [10.115, 8.311, 20.163], [4.238, 8.253, 20.507], [0.954, 6.704, 20.836], [2.97, -0.233, 24.429], [9.043, 1.209, 20.543], [10.663, 6.757, 24.484], [5.287, 4.91, 20.405], [5.405, 6.763, 24.487], [1.468, 2.71, 13.479], [8.933, 6.484, 20.207], [8.224, -0.237, 24.447], [10.015, 7.576, 16.287], [4.26, 1.512, 24.058], [8.283, 8.804, 19.383], [3.009, 5.009, 22.467], [6.58, 5.952, 14.864], [1.597, 3.261, 22.951], [3.015, 8.524, 22.469], [0.812, 0.055, 17.503], [5.741, 8.516, 22.677], [4.975, 1.7, 20.46], [5.657, 8.22, 18.99], [2.966, 3.264, 24.425], [9.518, 1.508, 24.068], [0.481, 5.01, 22.668], [3.123, 7.113, 17.307], [8.22, 6.763, 24.442], [6.851, 3.263, 22.968], [10.663, 3.26, 24.486], [5.72, 1.381, 18.66], [3.013, 1.51, 22.468], [3.934, 3.428, 20.461], [2.967, 6.765, 24.419], [9.232, 3.17, 20.427], [6.742, 4.85, 16.628], [6.287, 6.673, 20.919], [9.515, 5.009, 24.067], [9.12, 9.642, 16.17], [8.22, 3.262, 24.442], [8.27, 8.52, 22.486], [10.422, 4.028, 17.075], [10.667, -0.24, 24.489], [1.35, 3.49, 20.857], [6.855, -0.236, 22.971], [10.642, 5.768, 16.131], [5.74, 1.513, 22.678], [6.85, 6.764, 22.968], [3.095, 1.436, 19.262], [0.667, 2.508, 18.432], [8.627, 0.838, 18.56], [0.391, 5.096, 18.82], [3.699, 2.029, 15.157], [1.415, 8.331, 15.482], [7.695, 1.283, 12.528], [4.838, -0.352, 20.54], [5.974, 3.206, 16.177], [4.678, 5.927, 13.41], [7.011, 8.515, 15.462], [7.226, 0.322, 20.814], [5.366, 1.171, 16.394], [3.612, 9.9, 16.6], [5.176, 1.256, 12.52], [8.501, 4.242, 17.012], [0.86, 8.052, 12.02], [8.398, 5.794, 13.435], [9.76, 0.56, 17.092], [3.125, 8.345, 16.019], [6.188, 5.286, 18.589], [9.606, 4.053, 13.186], [2.725, 3.366, 14.667], [4.459, 7.868, 14.898], [9.802, 2.04, 16.145], [2.207, 2.969, 19.272], [8.888, 7.551, 14.611]]}, "run_times": ["melt and quench of 2 cells with the learned potential PET-MAD, 64 runs (170 atoms): 2,051 to 5,493 s each on 4 vCPUs (AMD EPYC, Intel Xeon).", "r²SCAN relaxation, 128 runs (170 atoms): 131 to 1,350 s each on 16 vCPUs (AMD EPYC, Intel Xeon).", "HSE06 single point, 4 runs (170 atoms): 487 to 845 s each on 16 vCPUs (AMD EPYC, Intel Xeon)."]}